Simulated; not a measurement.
{"formula": "Cs2Cd2Te2Se", "space_group": "C2/m", "property": "refractive index and optical absorption", "method": {"name": "r²SCAN+rVV10 by independent particles, moved to HSE06's gap, without excitons, local fields, phonons or spin–orbit coupling", "program": "dft", "known_error": "In our tests on 54 crystals with direct gaps over 1.2 eV, it missed the refractive index measured below the gap by 3% on average, while Abbe numbers were about a quarter too high, and absorption near the edge was often only half the measured."}, "notes": ["If p, d or f levels of Te form a band edge, spin–orbit coupling mixes them, which can shrink the spread between polarisations.", "The onsets share the error of HSE06's gap. In our tests on 150 semiconductors to which it gave 1 to 4 eV, HSE06 missed the measured gap by 0.3 eV on average, and was up to about 1 eV too narrow in ionic ones.", "The remaining notes are on the crystal's structure and ground state.", "The gap in r²SCAN+rVV10 is typically 20 to 30% too narrow, by our tests.", "With spin–orbit coupling a gap in r²SCAN+rVV10 is usually too narrow, so it needn't be nearer the real one than the gap without."], "caution": "Some of these results are doubtful; see the notes after them.", "structure": {"cell": {"a": 14.918, "b": 4.662, "c": 9.067, "beta": 121.89}, "sites": [["Cs", "4i", 0.4413, 0, 0.6735], ["Cd", "4i", 0.1927, 0, 0.0727], ["Te", "4i", 0.1877, 0, 0.7435], ["Se", "2a", 0, 0, 0]], "relaxed_in": "r²SCAN+rVV10", "starting_structure": "a calculated one from the Alexandria database"}, "values": {"refractive_index_at_long_wavelengths": 2.34, "electronic_permittivity": 5.48, "refractive_index_at_589_nm": 2.6, "refractive_index_at_589_nm_by_polarisation": {"at 18° from c": 2.49, "at 14° from a": 2.6, "along b": 2.69}, "birefringence_at_long_wavelengths": 0.091, "birefringence_at_589_nm": 0.2, "abbe_number": null, "onset_of_direct_absorption_at_1_per_μm_eV": 2.36, "onset_above_band_gap_eV": 0.08, "onset_of_direct_absorption_at_10_per_μm_eV": 3.12, "direct_absorption_at_589_nm_per_μm": 0, "efficiency_of_an_ideal_solar_cell_0.5_μm_thick_by_direct_absorption_percent": 15.2}, "ground_state": {"method": "r²SCAN+rVV10", "program": "dft", "energy_above_hull_meV_per_atom": 25, "magnetic_order": "none"}, "notes_on_the_results": {"notes": ["Every transition is moved up by 0.44 eV, which makes the least direct gap 2.27 eV, as in HSE06. That is also its band gap.", "The transition across r²SCAN+rVV10's least direct gap, at Γ, is allowed: its Kane energy 2|p|²/m is 1.87 eV, as a mean over polarisations.", "Some polarisation reaches 1 per μm at 2.30 eV, and at 2.56 eV all of them do, a spread of 0.26 eV. The first polarisation lies along b and the last at 43° from c, 90° apart.", "Up to 9 eV, the mean ε₂, smoothed by 0.1 eV, has peaks of 6.6 at 4.0 eV and 8.6 at 5.2 eV.", "The mean index rises by 0.2975 from 656 to 486 nm, for an Abbe number of 5.4, which doesn't count, since the crystal absorbs at or near those wavelengths.", "Sunlight (AM1.5G) offers 9.4 mA/cm² above the band gap of 2.27 eV, of which a film 500 nm thick on a mirror, with no reflection at its front, absorbs 8.4. With only the radiative loss of a perfect absorber with that gap, a film's efficiency would be 15.2%.", "Spin–orbit coupling, which is left out, narrows the least direct gap by 0.17 eV, and may move the onsets by as much. The absorption at 589 nm could then be much stronger."]}, "run_times": {"this_property": ["HSE06 single point with band energies (7 atoms, 45 k-points, bands at 8 k-points): 22 s on 16 vCPUs (Intel Xeon).", "r²SCAN+rVV10 single point with independent-particle optics (7 atoms, 60 k-points, 15-point k-mesh for the optics, 99 bands, k·p interpolation between the k-points): 75 s on 4 vCPUs (Intel Xeon).", "r²SCAN+rVV10 single point with independent-particle optics (7 atoms, 60 k-points, 1 k-point for the optics, 16 empty bands): 41 s on 4 vCPUs (Intel Xeon).", "Together these used 14 vCPU-minutes."]}}